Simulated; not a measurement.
{"formula": "C3H9Cl3N2Si", "space_group": "P2_1/c", "property": "Bader charges", "method": {"name": "r²SCAN+rVV10, with Bader's analysis of the density", "program": "our DFT code", "known_error": "In our tests on over 100 crystals, our DFT code's and VASP's mean charges of an element differed by 0.01 e in the median, and by about 0.3 e at most, in perchlorates, where our DFT code's match a calculation with all the electrons."}, "notes": ["Sites are numbered by element in the order of the structure's list, and are given only where an element's atoms differ by 0.05 e or more.", "A Bader charge is not an oxidation state: in a salt it's usually smaller, and in an alloy it also counts how the atoms share the space.", "Our own script averages the atoms' charges, and gives any maximum of the density on a bond between two like atoms of a non-metal or metalloid to those atoms.", "The remaining notes are on the crystal's structure and ground state.", "In a crystal of molecules, the gap in r²SCAN+rVV10 was typically 35 to 45% narrower than by G₀W₀ in our tests."], "structure": {"cell": {"a": 7.384, "b": 11.317, "c": 10.546, "beta": 105.08}, "sites": [["N", "4e", 0.0524, 0.2372, 0.3003], ["N", "4e", 0.0857, 0.6774, 0.299], ["H", "4e", 0.0229, 0.1752, 0.0338], ["H", "4e", 0.0237, 0.1045, 0.695], ["H", "4e", 0.0655, 0.0444, 0.1324], ["H", "4e", 0.1229, 0.0862, 0.4162], ["H", "4e", 0.1616, 0.5765, 0.4675], ["H", "4e", 0.2175, 0.192, 0.6791], ["H", "4e", 0.2286, 0.1162, 0.8278], ["H", "4e", 0.278, 0.1153, 0.3154], ["H", "4e", 0.2869, 0.2039, 0.4551], ["Si", "4e", 0.286, 0.6971, 0.2562], ["C", "4e", 0.0346, 0.6154, 0.405], ["C", "4e", 0.135, 0.1637, 0.7466], ["C", "4e", 0.1929, 0.1556, 0.3751], ["Cl", "4e", 0.2846, 0.6246, 0.0779], ["Cl", "4e", 0.361, 0.63, 0.747], ["Cl", "4e", 0.4976, 0.6173, 0.3945]], "relaxed_in": "r²SCAN+rVV10", "starting_structure": "a measured one from the Crystallography Open Database"}, "values": {"mean_charges_e": {"N": -1.01, "H": 0.03, "Si": 3.06, "C": 0.33, "Cl": -0.77}, "charges_of_unlike_sites_e": {"N1": -0.75, "N2": -1.26}, "mean_basin_volumes_Å3": {"N": 11.2, "H": 6.7, "Si": 4.0, "C": 9.2, "Cl": 32.4}}, "ground_state": {"method": "r²SCAN+rVV10", "program": "our DFT code", "energy_above_hull_meV_per_atom": 233, "magnetic_order": "none"}, "run_times": {"this_property": ["Our DFT code, r²SCAN+rVV10 single point with Bader charges (72 atoms, 48 k-points): 65 s on 16 vCPUs (Intel Xeon)."]}}